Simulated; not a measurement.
{"formula": "TmMoO4F", "space_group": "C2/m", "property": "point defect", "of": {"defect": "Mg on Tm's site"}, "method": {"name": "HSE06 supercell at one k-point, with the atoms held where r²SCAN left them after a search in PBEsol, and corrected for its size", "program": "VASP 6.6.1, with our DFT code for the band gap and the permittivities, and pydefect 0.10.1 for the correction", "known_error": "Only two deep acceptors' levels were checked, which were 0.06 and 0.13 eV deeper than measured; it binds localised holes less deeply than our study in r²SCAN, by up to 2 eV in the widest gaps."}, "notes": ["Charges from +1 to −1 were calculated, in a supercell of 56 atoms whose images lie 9.7 Å apart. There, at one mean-value k-point, away from Γ, VASP relaxed eight defect structures with PBEsol, and then, with r²SCAN, the best at each charge that the defect held. A relaxation stops, often at its first step in the second functional, once it is predicted to gain under 4 meV more in the first or 8 meV in the second, and that gain is counted. One that runs out of steps may have up to 50 meV left. The size correction (after Kumagai and Oba) uses a static permittivity of 7.5 to 9.8 by axis.", "Only the nearest neighbours are listed, so longer bonds may be left out.", "In such a compound of Mo, HSE06's gap may be too wide as well as too narrow, and the levels' depths err with it.", "The remaining notes are on the crystal's structure and ground state.", "Tm is calculated as trivalent, with its 4f electrons held in the core, so their moment and levels are left out. Its PAW file is pslibrary's, regenerated with an added f projector that was set by agreement with VASP.", "Tm's empty 4f level may really lie below the conduction band, and narrow the gap.", "The gap in r²SCAN is usually too narrow, unless a real 4f level lies inside it."], "caution": "Some of these results are doubtful; see the notes after them.", "values": {"host_band_gap_eV": 5.22, "stable_charges": [0, -1], "further_charges_may_be_stable": true, "transition_levels": [{"charges": "0/-1", "above_valence_band_eV": null, "below_conduction_band_eV": null}]}, "structure": {"cell": {"a": 9.344, "b": 7.185, "c": 6.868, "beta": 108.5}, "sites": [["Tm", "4i", 0.2017, 0, 0.1052], ["Mo", "4i", 0.3475, 0, 0.7195], ["O", "4i", 0.2605, 0, 0.4548], ["O", "4i", 0.4563, 0, 0.2215], ["O", "8j", 0.2094, 0.3082, 0.158], ["F", "4i", 0.0128, 0, 0.8287]], "relaxed_in": "r²SCAN", "starting_structure": "a calculated one from the Open Quantum Materials Database"}, "ground_state": {"method": "r²SCAN", "program": "our DFT code", "energy_above_hull_meV_per_atom": 28, "magnetic_order_without_4f_moments": "none"}, "notes_on_the_results": {"notes": ["VASP then ran HSE06 on two of the defect's structures and on the perfect cell, with the atoms held. Those are the states that were stable in r²SCAN or might become so, and the hybrid hasn't tested any other charge. The valence-band top is the perfect cell's highest level, moved by r²SCAN's step from its k-point to the true top, and the gap of 5.2 eV is HSE06's by our DFT code. The 4f electrons of Tm are held in the core, so any band edge, level or trapping that they would bring is left out.", "As the Fermi level rises through the gap, the defect's charge goes from 0 to −1. (0/−1) isn't settled: at a charge of 0, the study in r²SCAN, with self-interaction taken out, traps its hole, and the hybrid binds it less than that study does, and by under 0.6 eV if at all, on a structure from that study. It isn't known whether the defect can turn positive.", "Counting from the valence-band top, the study from r²SCAN's energies, in the same gap, has (0/−1) at 1.85 eV. That study's energy at a charge of 0 isn't plain r²SCAN's, whose self-interaction tends to spread a carrier. The trapped hole's energy is taken from its orbital, as calculated in the same structure without that carrier.", "At a charge of −1, it has 2 F at 2.05 Å and 4 O at 2.07 to 2.29 Å, where Tm had 2 F at 2.14 to 2.19 Å and 6 O at 2.24 to 2.61 Å (of which 2 O are now 3.15 Å away), and lies 0.4 Å off the site.", "With self-interaction taken out, the study in r²SCAN traps a hole 1.85 eV from the valence-band top, at a charge of 0. Methods can differ by half an eV or more on such a carrier, even on one structure.", "These further numbers aren't settled. A state at a charge of 0 isn't counted, since a carrier is bound less than in r²SCAN with its self-interaction taken out. If it is counted, then by HSE06's own states, at 0 and −1, (0/−1) lies 0.45 eV above the valence-band top.", "No starting structure put a second hole into the first one's distortion, so a state with two may lie lower than any here, which would deepen its level or add one.", "The remaining notes are on the crystal's structure and ground state.", "The crystal lies 28 meV per atom above another structure of this formula, one from the Materials Project in space group P2_1/c."]}, "run_times": {"this_property": ["Our DFT code, r²SCAN single point (14 atoms, 48 k-points): 11 s on 4 vCPUs (Intel Xeon).", "Our DFT code, HSE06 single point with band energies (14 atoms, 30 k-points, bands at 3 k-points): 58 s on 16 vCPUs (Intel Xeon).", "Our DFT code, r²SCAN single point with band energies (14 atoms, 105 k-points, bands at 4 k-points): 32 s on 4 vCPUs (Intel Xeon).", "Our DFT code, r²SCAN DFPT Γ-point phonons, permittivity and Born charges with their ground state (14 atoms, 48 k-points): 4.7 min on 16 vCPUs (AMD EPYC).", "pydefect, finite-size charge corrections, 16 runs: 2 to 4 s each on 4 vCPUs, summing to 42 s.", "Its runs, timed or not, include those on the perfect crystal, and the semilocal search for the defect's structures."]}}